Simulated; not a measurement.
{"formula": "CuFe2S3", "space_group": "Pnma", "property": "magnetic ordering temperature, exchange couplings and magnons", "method": {"name": "r²SCAN linear response, with a classical Monte Carlo", "program": "The DFT code and UppASD 6.0.2", "known_error": "On insulators it came within a fifth of the measured ordering temperature for 10 of 16 in our first test, but within a quarter for only 3 of 11 in a second, where it gave 0.5 to 5 times the measured one."}, "notes": ["The spins are turned slightly, with all the electrons free to relax, and the energy is mapped on E = −Σ J e·e over pairs of unit vectors, so a positive J favours parallel spins.", "The magnons are from linear spin-wave theory without anisotropy.", "The response is on a k-mesh of 64 points, with 252 empty bands and a smearing of 0.05 eV.", "The Curie–Weiss temperature is much rougher than an ordering temperature, and can have the wrong sign where couplings compete.", "A coupling's neighbours are the number of such pairs that an atom of its first site has, on average.", "With the same couplings, quantum spins S would have mean-field and Curie–Weiss temperatures (S + 1)/S times as large as these classical ones.", "For Cr, Mn, Fe and Ni, r²SCAN's couplings are about 1.1 to 1.7 times too strong (judging by Alaei et al., arXiv:2504.15764). Classical spins order too low, which partly hides that in the temperature.", "The remaining notes are on the crystal's structure and ground state.", "r²SCAN's large moments can open a gap in a chalcogenide or pnictide of Fe, Co or Ni that is really a metal, as FeSe is, though a real gap may also be over twice as wide.", "r²SCAN can choose the wrong magnetic order, or give one to a crystal that really has none."], "structure": {"cell": {"a": 6.224, "b": 11.027, "c": 6.426}, "sites": [["Cu", "4c", 0.1194, 0.25, 0.0812], ["Fe", "8d", 0.1326, 0.0858, 0.5829], ["S", "4c", 0.2548, 0.25, 0.4103], ["S", "8d", 0.2357, 0.5857, 0.4104]], "relaxed_in": "r²SCAN", "starting_structure": "a measured one from the Crystallography Open Database"}, "values": {"neel_temperature_K": 1040, "mean_field_temperature_K": 1440, "curie_weiss_temperature_K": -766, "model_keeps_the_order": true, "magnon_bandwidth_meV": 234, "fastest_magnon_speed_km_per_s": 60, "mean_spins_with_what_they_induce_μB": {"Fe": 3.84}, "chief_couplings": [{"pair": "Fe–Fe", "distance_Å": 2.73, "neighbours": 1, "spins": "parallel", "J_meV": 66.6}, {"pair": "Fe–Fe", "distance_Å": 3.62, "neighbours": 1, "spins": "opposed", "J_meV": -64.4}, {"pair": "Fe–Fe", "distance_Å": 3.78, "neighbours": 2, "spins": "opposed", "J_meV": -51.2}, {"pair": "Fe–Fe", "distance_Å": 4.01, "neighbours": 2, "spins": "opposed", "J_meV": -54.2}, {"pair": "Fe–Fe", "distance_Å": 5.24, "neighbours": 2, "spins": "parallel", "J_meV": 2.5}, {"pair": "Fe–Fe", "distance_Å": 6.55, "neighbours": 4, "spins": "parallel", "J_meV": 1.9}]}, "measured": ["The measured magnetic order of its Fe atoms is antiferromagnetic, with canted moments, by magnetic measurements (quoted by Pankrushina et al., arXiv:2205.09568, 2022).", "A real order can be non-collinear, or repeat over a longer distance than any of the few arrangements that are calculated."], "ground_state": {"method": "r²SCAN", "program": "dft", "energy_above_hull_meV_per_atom": 0, "magnetic_order": "antiferromagnetic"}, "notes_on_the_results": {"notes": ["In this calculation it is an insulator.", "All of one atom's couplings add up to: Fe +372 meV. In such a sum each counts as positive where it favours this order. The model fades them out between 7 and 14 Å, and each sum is of the faded ones, though the chief couplings are given whole. In the model, parallel spins lie 285 meV per spin above this order, with the structure held.", "In the model this order is stable against every small turn, so no spiral, canting or other order lies lower."]}, "run_times": {"this_property": ["r²SCAN single point (24 atoms, 36 k-points, spin-polarised, light settings): 10 s on 16 vCPUs (AMD EPYC).", "r²SCAN single point with exchange couplings (24 atoms, 64 k-points, spin-polarised): 33 min on 16 vCPUs (Intel Xeon).", "UppASD, classical Heisenberg Monte Carlo temperature scan with the model's ground state and spin waves (8 spins and 776 couplings per cell, supercells of some thousands of spins): 32 s on 16 vCPUs (AMD EPYC).", "Together these used 8.9 vCPU-hours."]}}